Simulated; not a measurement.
{"formula": "Rb4Mg3H10", "space_group": "Cmce", "property": "effective masses", "method": {"name": "r²SCAN without spin–orbit coupling or phonons, as the bare bands' conductivity masses, averaged over each edge's carriers at 300 K", "program": "The DFT code and BoltzTraP2 26.3.1", "known_error": "In our tests against HSE06 with spin–orbit coupling, r²SCAN's mean masses were 8% off for the electrons of 12 semiconductors and 13% off for the holes of nine, which were mostly too light."}, "notes": ["A carrier's mass is the harmonic mean over directions.", "The distance to the next band is the least at one k-point, among the states within 0.1 eV of the edge.", "Coordinates of k are in the reciprocal axes of the conventional cell.", "The remaining notes are on the crystal's structure and ground state.", "The gap in r²SCAN is typically 20 to 30% too narrow, by our tests."], "values": {"electron_mass_mₑ": 0.57, "electron_masses_by_direction_mₑ": {"along a": 0.57, "along b": 0.57, "along c": 0.58}, "electron_density_of_states_mass_mₑ": 0.9, "effective_density_of_conduction_states_at_300_K_per_cm3": 2.1e+19, "conduction_bottom_at": "near k = (0.44, 0, 0)", "distance_to_the_next_conduction_band_eV": 0.32, "hole_mass_mₑ": 2.2, "hole_masses_by_direction_mₑ": {"along c": 1.3, "along a": 1.8, "along b": 25}, "hole_density_of_states_mass_mₑ": 3.2, "effective_density_of_valence_states_at_300_K_per_cm3": 1.4e+20, "valence_top_at": "zone-boundary point k = (0, 1, 0)", "distance_to_the_next_valence_band_eV": 0.0}, "structure": {"cell": {"a": 6.004, "b": 14.091, "c": 13.393}, "sites": [["Rb", "8f", 0, 0.04, 0.3611], ["Rb", "8f", 0, 0.243, 0.1042], ["Mg", "4a", 0, 0, 0], ["Mg", "8f", 0, 0.1239, 0.844], ["H", "8e", 0.25, 0.3856, 0.25], ["H", "8f", 0, 0.0252, 0.1447], ["H", "8f", 0, 0.2426, 0.3554], ["H", "16g", 0.2135, 0.0988, 0.9616]], "relaxed_in": "r²SCAN", "starting_structure": "a calculated one from the Materials Project"}, "ground_state": {"method": "r²SCAN", "program": "dft", "energy_above_hull_meV_per_atom": 0, "magnetic_order": "none"}, "run_times": {"this_property": ["r²SCAN single point with band energies, 6 runs (34 atoms, 16 k-points): from 14 s (bands at 28 k-points) to 38 s (bands at 320 k-points) on 16 vCPUs (AMD EPYC), summing to 3.0 min.", "BoltzTraP2, band interpolation and Boltzmann transport (34 atoms, 7 bands, 676 irreducible k-points): 21 s on 4 vCPUs (Intel Xeon).", "Together these used 50 vCPU-minutes."]}}